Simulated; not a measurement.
{"formula": "MgIn2", "space_group": "Immm", "property": "Bader charges", "method": {"name": "r²SCAN, with Bader's analysis of the density", "program": "our DFT code", "known_error": "In our tests on over 100 crystals, our DFT code's and VASP's mean charges of an element differed by 0.01 e in the median, and by about 0.3 e at most, in perchlorates, where our DFT code's match a calculation with all the electrons."}, "notes": ["A Bader charge is not an oxidation state: in a salt it's usually smaller, and in an alloy it also counts how the atoms share the space.", "Our own script averages the atoms' charges, and gives any maximum of the density on a bond between two like atoms of a non-metal or metalloid to those atoms.", "Electrons between the atoms, as in an electride, count as an atom's unless the density has a maximum there."], "caution": "The crystal's structure or ground state is in some doubt; see the notes after the results.", "values": {"mean_charges_e": {"Mg": 1.38, "In": -0.69}, "mean_basin_volumes_Å3": {"Mg": 8.8, "In": 31.5}}, "structure": {"cell": {"a": 3.334, "b": 4.402, "c": 9.802}, "sites": [["Mg", "2a", 0, 0, 0], ["In", "4i", 0, 0, 0.3362]], "relaxed_in": "r²SCAN", "starting_structure": "a calculated one from the Alexandria database"}, "ground_state": {"method": "r²SCAN", "program": "our DFT code", "energy_above_hull_meV_per_atom": 29, "magnetic_order": "none"}, "notes_on_the_results": {"notes": ["The remaining notes are on the crystal's structure and ground state.", "Another structure of this formula, one built by analogy with a form of MgAl₂, in space group I4_1/amd, lies 10 meV per atom below the crystal."]}, "run_times": {"this_property": ["Our DFT code, r²SCAN single point with Bader charges (3 atoms, 3,000 k-points): 20 s on 4 vCPUs (AMD EPYC)."]}}